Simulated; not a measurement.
{"material": "amorphous Ba₂Ga₂O₅ on 4H-SiC", "family": "amorphous insulators on GaN and silicon carbide", "design": {"channel": "4H-SiC", "host": "Ba", "guest": "Ga", "share": 0.5, "nitrogen": 0}, "what": "one periodic stack of amorphous Ba₂Ga₂O₅ and 4H-SiC(0001), with two interfaces", "formula": "Ba22Ga22C120H24O67Si120", "method": "Quenched from the melt with the learned potential PET-MAD, and partly relaxed in r²SCAN with the channel's inner planes held. The barriers use this stack's line-up, HSE06 edges for the channel, and dielectric-dependent PBE0 edges for the vibrating glass. The channel is two mirrored halves, whose backs are capped with hydrogen and face each other across a gap.", "check_against_measurements": {"summary": "Barriers for holes were compared with 18 photoemission values from three groups, mostly of simple oxides on GaN. A change of insulator within one group's values was 0.63 eV off, against 1.03 eV for predicting no change, but among the metal oxides alone it was hardly better than predicting no change. Barriers for electrons failed the same check (1.6 eV off, no better than no change), and oxynitrides, the interface's own dipole and the other properties are unchecked.", "properties": {"barrier for holes": {"bar": "missed, with an error in a change of 0.63 eV, where 0.5 was allowed and predicting no change gives 1.03", "least_change_taken_as_resolved": "0.65 eV"}}, "failed": {"barrier for electrons": "an error in a change of 1.63 eV, against a bar of 0.50 and 1.60 for predicting no change"}}, "known_limit": "Against 12 measured cases on GaN and SiC, ten of this method's conduction edges were within about 0.8 eV, as often high as low. MgO's was about 3 eV too low, and that of an oxide of Al and Ti 1.5 eV too high. So a change in the barrier for electrons between insulators was no better than predicting none.", "caveats": ["By our own rule, a cell is partly crystallised if its cations' strongest Bragg peak is over half a perfect crystal's. Glassy ones have 0.15 to 0.4 of it, and some lie between.", "The hybrid's gaps of these glasses can miss those of real films by about 2 eV either way. Silica's is 9.9 eV against a measured 8.9 (Afanas'ev and Stesmans, 2000), and MgO's barriers on GaN are 2.3 eV for holes and 0.1 for electrons, against a measured 1.2 and 2.8 (Supardan and colleagues, 2019)."], "quench_ps": 13.8, "partly_crystallised": false, "strongest_bragg_peak_of_the_cations": 0.175, "barriers_ev": {"electrons": 0.386, "holes": 1.595}, "r2scan_gap_at_one_k_point_ev": 1.558, "largest_force_left_ev_angstrom": 0.073, "structure_from_learned_potential": {"lattice_angstrom": [[9.228, 5.328, 0.0], [-9.228, 5.328, 0.0], [0.0, 0.0, 49.382]], "sites_fractional": [["Si", 0.0015, 0.5031, 0.5548], ["Si", 0.1694, 0.8363, 0.5554], ["Si", 0.9994, 0.0034, 0.5554], ["Si", 0.1669, 0.336, 0.5438], ["Si", 0.3322, 0.6683, 0.5551], ["Si", 0.3343, 0.1705, 0.5569], ["Si", 0.4977, 0.4961, 0.5566], ["Si", 0.6664, 0.8355, 0.5545], ["Si", 0.4999, 0.0015, 0.554], ["Si", 0.6613, 0.3296, 0.5563], ["Si", 0.8373, 0.6767, 0.5582], ["Si", 0.8333, 0.168, 0.5542], ["C", 0.167, 0.6684, 0.5418], ["C", 0.3333, 0.0034, 0.5427], ["C", 0.1663, 0.1677, 0.5419], ["C", 0.335, 0.5034, 0.5417], ["C", 0.4984, 0.8324, 0.5419], ["C", 0.4984, 0.3334, 0.5423], ["C", 0.6668, 0.6668, 0.5439], ["C", 0.8341, 0.0018, 0.5418], ["C", 0.6678, 0.1679, 0.5416], ["C", 0.8328, 0.5039, 0.5445], ["C", 0.0018, 0.8375, 0.5432], ["C", 0.9983, 0.3354, 0.5416], ["Si", 0.1668, 0.6678, 0.5039], ["Si", 0.3336, 0.0009, 0.5044], ["Si", 0.1668, 0.1653, 0.5031], ["Si", 0.3353, 0.502, 0.503], ["Si", 0.4996, 0.8333, 0.5039], ["Si", 0.5002, 0.3331, 0.5045], ["Si", 0.6673, 0.6662, 0.5049], ["Si", 0.8328, 0.9996, 0.5039], ["Si", 0.6663, 0.1666, 0.5039], ["Si", 0.8328, 0.5016, 0.5051], ["Si", 0.9995, 0.8332, 0.5046], ["Si", 0.9981, 0.3336, 0.5027], ["C", 0.1667, 0.5, 0.4913], ["C", 0.3333, 0.8333, 0.4913], ["C", 0.1667, 1.0, 0.4913], ["C", 0.3333, 0.3333, 0.4913], ["C", 0.5, 0.6667, 0.4913], ["C", 0.5, 0.1667, 0.4913], ["C", 0.6667, 0.5, 0.4913], ["C", 0.8333, 0.8333, 0.4913], ["C", 0.6667, 1.0, 0.4913], ["C", 0.8333, 0.3333, 0.4913], ["C", 0.0, 0.6667, 0.4913], ["C", 0.0, 0.1667, 0.4913], ["Si", 0.1667, 0.5, 0.453], ["Si", 0.3333, 0.8333, 0.453], ["Si", 0.1667, 1.0, 0.453], ["Si", 0.3333, 0.3333, 0.453], ["Si", 0.5, 0.6667, 0.453], ["Si", 0.5, 0.1667, 0.453], ["Si", 0.6667, 0.5, 0.453], ["Si", 0.8333, 0.8333, 0.453], ["Si", 0.6667, 1.0, 0.453], ["Si", 0.8333, 0.3333, 0.453], ["Si", 0.0, 0.6667, 0.453], ["Si", 0.0, 0.1667, 0.453], ["C", 0.1667, 0.6667, 0.4402], ["C", 0.3333, 0.0, 0.4402], ["C", 0.1667, 0.1667, 0.4402], ["C", 0.3333, 0.5, 0.4402], ["C", 0.5, 0.8333, 0.4402], ["C", 0.5, 0.3333, 0.4402], ["C", 0.6667, 0.6667, 0.4402], ["C", 0.8333, 0.0, 0.4402], ["C", 0.6667, 0.1667, 0.4402], ["C", 0.8333, 0.5, 0.4402], ["C", 0.0, 0.8333, 0.4402], ["C", 0.0, 0.3333, 0.4402], ["Si", 0.1667, 0.6667, 0.402], ["Si", 0.3333, 0.0, 0.402], ["Si", 0.1667, 0.1667, 0.402], ["Si", 0.3333, 0.5, 0.402], ["Si", 0.5, 0.8333, 0.402], ["Si", 0.5, 0.3333, 0.402], ["Si", 0.6667, 0.6667, 0.402], ["Si", 0.8333, 0.0, 0.402], ["Si", 0.6667, 0.1667, 0.402], ["Si", 0.8333, 0.5, 0.402], ["Si", 0.0, 0.8333, 0.402], ["Si", 0.0, 0.3333, 0.402], ["C", 1.0, 0.5, 0.3893], ["C", 0.1667, 0.8333, 0.3893], ["C", 0.0, 0.0, 0.3893], ["C", 0.1667, 0.3333, 0.3893], ["C", 0.3333, 0.6667, 0.3893], ["C", 0.3333, 0.1667, 0.3893], ["C", 0.5, 0.5, 0.3893], ["C", 0.6667, 0.8333, 0.3893], ["C", 0.5, 1.0, 0.3893], ["C", 0.6667, 0.3333, 0.3893], ["C", 0.8333, 0.6667, 0.3893], ["C", 0.8333, 0.1667, 0.3893], ["Si", 1.0, 0.5, 0.351], ["Si", 0.1667, 0.8333, 0.351], ["Si", 0.0, 0.0, 0.351], ["Si", 0.1667, 0.3333, 0.351], ["Si", 0.3333, 0.6667, 0.351], ["Si", 0.3333, 0.1667, 0.351], ["Si", 0.5, 0.5, 0.351], ["Si", 0.6667, 0.8333, 0.351], ["Si", 0.5, 1.0, 0.351], ["Si", 0.6667, 0.3333, 0.351], ["Si", 0.8333, 0.6667, 0.351], ["Si", 0.8333, 0.1667, 0.351], ["C", 0.1667, 0.6667, 0.3382], ["C", 0.3333, 0.0, 0.3382], ["C", 0.1667, 0.1667, 0.3382], ["C", 0.3333, 0.5, 0.3382], ["C", 0.5, 0.8333, 0.3382], ["C", 0.5, 0.3333, 0.3382], ["C", 0.6667, 0.6667, 0.3382], ["C", 0.8333, 0.0, 0.3382], ["C", 0.6667, 0.1667, 0.3382], ["C", 0.8333, 0.5, 0.3382], ["C", 0.0, 0.8333, 0.3382], ["C", 0.0, 0.3333, 0.3382], ["H", 0.1667, 0.6667, 0.3166], ["H", 0.3333, 0.0, 0.3166], ["H", 0.1667, 0.1667, 0.3166], ["H", 0.3333, 0.5, 0.3166], ["H", 0.5, 0.8333, 0.3166], ["H", 0.5, 0.3333, 0.3166], ["H", 0.6667, 0.6667, 0.3166], ["H", 0.8333, 0.0, 0.3166], ["H", 0.6667, 0.1667, 0.3166], ["H", 0.8333, 0.5, 0.3166], ["H", 0.0, 0.8333, 0.3166], ["H", 0.0, 0.3333, 0.3166], ["Si", 0.0004, 0.502, 0.0013], ["Si", 0.1651, 0.8337, 0.0001], ["Si", 0.9997, 0.0009, 0.0004], ["Si", 0.1699, 0.3346, 0.0013], ["Si", 0.3363, 0.6674, 0.9988], ["Si", 0.3333, 0.1668, 0.9999], ["Si", 0.501, 0.5029, 0.999], ["Si", 0.6679, 0.836, 0.9989], ["Si", 0.4994, 0.9984, 0.0003], ["Si", 0.667, 0.3341, 0.9992], ["Si", 0.8331, 0.6676, 0.9993], ["Si", 0.8349, 0.1702, 0.001], ["C", 0.1685, 0.6686, 0.0119], ["C", 0.332, 0.9991, 0.0124], ["C", 0.1673, 0.1668, 0.0132], ["C", 0.3351, 0.5018, 0.0129], ["C", 0.5007, 0.833, 0.0127], ["C", 0.5004, 0.3348, 0.0117], ["C", 0.668, 0.6689, 0.0121], ["C", 0.8336, 0.0023, 0.0122], ["C", 0.667, 0.1677, 0.0129], ["C", 0.8331, 0.5008, 0.0125], ["C", 0.9996, 0.8337, 0.0129], ["C", 0.0016, 0.3358, 0.0131], ["Si", 0.1674, 0.6674, 0.0508], ["Si", 0.3327, 0.9996, 0.0509], ["Si", 0.167, 0.1666, 0.0512], ["Si", 0.3342, 0.5007, 0.0509], ["Si", 0.5001, 0.8329, 0.0507], ["Si", 0.5, 0.3338, 0.0505], ["Si", 0.6667, 0.6671, 0.0505], ["Si", 0.8329, 1.0, 0.0509], ["Si", 0.6667, 0.1668, 0.051], ["Si", 0.8329, 0.5, 0.0509], ["Si", 0.9999, 0.8333, 0.051], ["Si", 0.0001, 0.3338, 0.0514], ["C", 0.1667, 0.5, 0.0636], ["C", 0.3333, 0.8333, 0.0636], ["C", 0.1667, 1.0, 0.0636], ["C", 0.3333, 0.3333, 0.0636], ["C", 0.5, 0.6667, 0.0636], ["C", 0.5, 0.1667, 0.0636], ["C", 0.6667, 0.5, 0.0636], ["C", 0.8333, 0.8333, 0.0636], ["C", 0.6667, 1.0, 0.0636], ["C", 0.8333, 0.3333, 0.0636], ["C", 0.0, 0.6667, 0.0636], ["C", 0.0, 0.1667, 0.0636], ["Si", 0.1667, 0.5, 0.102], ["Si", 0.3333, 0.8333, 0.102], ["Si", 0.1667, 1.0, 0.102], ["Si", 0.3333, 0.3333, 0.102], ["Si", 0.5, 0.6667, 0.102], ["Si", 0.5, 0.1667, 0.102], ["Si", 0.6667, 0.5, 0.102], ["Si", 0.8333, 0.8333, 0.102], ["Si", 0.6667, 1.0, 0.102], ["Si", 0.8333, 0.3333, 0.102], ["Si", 0.0, 0.6667, 0.102], ["Si", 0.0, 0.1667, 0.102], ["C", 0.1667, 0.6667, 0.1147], ["C", 0.3333, 0.0, 0.1147], ["C", 0.1667, 0.1667, 0.1147], ["C", 0.3333, 0.5, 0.1147], ["C", 0.5, 0.8333, 0.1147], ["C", 0.5, 0.3333, 0.1147], ["C", 0.6667, 0.6667, 0.1147], ["C", 0.8333, 0.0, 0.1147], ["C", 0.6667, 0.1667, 0.1147], ["C", 0.8333, 0.5, 0.1147], ["C", 0.0, 0.8333, 0.1147], ["C", 0.0, 0.3333, 0.1147], ["Si", 0.1667, 0.6667, 0.153], ["Si", 0.3333, 0.0, 0.153], ["Si", 0.1667, 0.1667, 0.153], ["Si", 0.3333, 0.5, 0.153], ["Si", 0.5, 0.8333, 0.153], ["Si", 0.5, 0.3333, 0.153], ["Si", 0.6667, 0.6667, 0.153], ["Si", 0.8333, 0.0, 0.153], ["Si", 0.6667, 0.1667, 0.153], ["Si", 0.8333, 0.5, 0.153], ["Si", 0.0, 0.8333, 0.153], ["Si", 0.0, 0.3333, 0.153], ["C", 1.0, 0.5, 0.1656], ["C", 0.1667, 0.8333, 0.1656], ["C", 0.0, 0.0, 0.1656], ["C", 0.1667, 0.3333, 0.1656], ["C", 0.3333, 0.6667, 0.1656], ["C", 0.3333, 0.1667, 0.1656], ["C", 0.5, 0.5, 0.1656], ["C", 0.6667, 0.8333, 0.1656], ["C", 0.5, 1.0, 0.1656], ["C", 0.6667, 0.3333, 0.1656], ["C", 0.8333, 0.6667, 0.1656], ["C", 0.8333, 0.1667, 0.1656], ["Si", 1.0, 0.5, 0.2039], ["Si", 0.1667, 0.8333, 0.2039], ["Si", 0.0, 0.0, 0.2039], ["Si", 0.1667, 0.3333, 0.2039], ["Si", 0.3333, 0.6667, 0.2039], ["Si", 0.3333, 0.1667, 0.2039], ["Si", 0.5, 0.5, 0.2039], ["Si", 0.6667, 0.8333, 0.2039], ["Si", 0.5, 1.0, 0.2039], ["Si", 0.6667, 0.3333, 0.2039], ["Si", 0.8333, 0.6667, 0.2039], ["Si", 0.8333, 0.1667, 0.2039], ["C", 0.1667, 0.6667, 0.2167], ["C", 0.3333, 0.0, 0.2167], ["C", 0.1667, 0.1667, 0.2167], ["C", 0.3333, 0.5, 0.2167], ["C", 0.5, 0.8333, 0.2167], ["C", 0.5, 0.3333, 0.2167], ["C", 0.6667, 0.6667, 0.2167], ["C", 0.8333, 0.0, 0.2167], ["C", 0.6667, 0.1667, 0.2167], ["C", 0.8333, 0.5, 0.2167], ["C", 0.0, 0.8333, 0.2167], ["C", 0.0, 0.3333, 0.2167], ["H", 0.1667, 0.6667, 0.2384], ["H", 0.3333, 0.0, 0.2384], ["H", 0.1667, 0.1667, 0.2384], ["H", 0.3333, 0.5, 0.2384], ["H", 0.5, 0.8333, 0.2384], ["H", 0.5, 0.3333, 0.2384], ["H", 0.6667, 0.6667, 0.2384], ["H", 0.8333, 0.0, 0.2384], ["H", 0.6667, 0.1667, 0.2384], ["H", 0.8333, 0.5, 0.2384], ["H", 0.0, 0.8333, 0.2384], ["H", 0.0, 0.3333, 0.2384], ["O", 0.8433, 0.9086, 0.6406], ["O", 0.1468, 0.0483, 0.9168], ["Ba", 0.5243, 0.5624, 0.8031], ["Ba", 0.4275, 0.0957, 0.6276], ["O", 0.1402, 0.6576, 0.7491], ["Ba", 0.1549, 0.2318, 0.7896], ["O", 0.1625, 0.3329, 0.9683], ["Ga", 0.6084, 0.4197, 0.6803], ["O", 0.1867, 0.8571, 0.8307], ["O", 0.7592, 0.7358, 0.7729], ["Ga", 0.1682, 0.665, 0.6039], ["Ga", 0.7237, 0.9575, 0.6603], ["O", 0.7138, 0.512, 0.7119], ["O", 0.5083, 0.9997, 0.5867], ["O", 0.9144, 0.5326, 0.8116], ["O", 0.0047, 0.5042, 0.9668], ["O", 0.6724, 0.8526, 0.5874], ["O", 0.6413, 0.2872, 0.6643], ["O", 0.4106, 0.1147, 0.7311], ["Ba", 0.2678, 0.0348, 0.8722], ["O", 0.1201, 0.9749, 0.7833], ["O", 0.7937, 0.3132, 0.8727], ["O", 0.5074, 0.0445, 0.8665], ["O", 0.7345, 0.6012, 0.6617], ["O", 0.7619, 0.1913, 0.8201], ["Ba", 0.1839, 0.3142, 0.6081], ["O", 0.0485, 0.3254, 0.9171], ["Ba", 0.8325, 0.512, 0.7583], ["Ba", 0.6231, 0.9639, 0.7914], ["Ga", 0.9247, 0.368, 0.812], ["O", 0.9774, 0.6415, 0.9132], ["O", 0.3216, 0.1566, 0.9667], ["O", 0.4716, 0.4861, 0.5886], ["Ba", 0.3353, 0.3361, 0.9273], ["O", 0.4265, 0.3978, 0.6823], ["O", 0.8661, 0.8391, 0.716], ["O", 0.0112, 0.3518, 0.7247], ["Ba", 0.5844, 0.6629, 0.6263], ["Ba", 0.5755, 0.0369, 0.7078], ["Ga", 0.6529, 0.1608, 0.9521], ["O", 0.1265, 0.2928, 0.6587], ["Ga", 0.7949, 0.8808, 0.7479], ["Ga", 0.2684, 0.0152, 0.8073], ["O", 0.5677, 0.8016, 0.678], ["Ba", 0.9405, 0.3707, 0.6783], ["Ba", 0.7032, 0.5616, 0.8954], ["O", 0.6309, 0.0131, 0.6361], ["O", 0.8496, 0.7036, 0.5922], ["Ba", 0.8718, 0.0267, 0.9215], ["Ga", 0.5145, 0.1897, 0.7616], ["Ba", 0.52, 0.6035, 0.7269], ["Ga", 0.019, 0.3499, 0.9515], ["Ga", 0.3723, 0.7239, 0.6716], ["Ga", 0.8467, 0.1902, 0.8539], ["Ga", 0.1599, 0.0022, 0.9508], ["Ba", 0.1653, 0.8964, 0.7376], ["Ba", 0.9139, 0.7716, 0.8195], ["O", 0.1719, 0.8248, 0.5884], ["Ga", 0.9575, 0.8816, 0.6148], ["O", 0.6674, 0.8369, 0.9657], ["Ba", 0.0565, 0.5022, 0.8831], ["O", 0.32, 0.6545, 0.5883], ["O", 0.5042, 0.0036, 0.9676], ["O", 0.2741, 0.5686, 0.6992], ["Ga", 0.289, 0.4417, 0.673], ["O", 0.0161, 0.498, 0.5877], ["O", 0.3152, 0.1723, 0.5889], ["O", 0.0081, 0.0198, 0.5883], ["O", 0.3138, 0.1826, 0.8262], ["Ga", 0.1311, 0.7891, 0.6585], ["O", 0.4283, 0.0361, 0.7874], ["Ba", 0.0435, 0.0559, 0.6824], ["O", 0.9128, 0.0734, 0.7587], ["O", 0.6759, 0.5948, 0.846], ["O", 0.0018, 0.999, 0.9674], ["O", 0.8407, 0.1725, 0.5873], ["O", 0.9981, 0.3619, 0.7791], ["O", 0.568, 0.3623, 0.7776], ["O", 0.3037, 0.4937, 0.7595], ["O", 0.8198, 0.0242, 0.868], ["O", 0.1097, 0.9249, 0.6387], ["O", 0.5176, 0.2903, 0.8951], ["O", 0.8299, 0.1003, 0.6841], ["Ga", 0.9879, 0.6577, 0.9487], ["O", 0.0313, 0.3418, 0.8396], ["Ba", 0.8065, 0.47, 0.6224], ["Ga", 0.6773, 0.0167, 0.6015], ["O", 0.5218, 0.6568, 0.9135], ["O", 0.1501, 0.8305, 0.9655], ["O", 0.6694, 0.3264, 0.9661], ["O", 0.4614, 0.7425, 0.8202], ["O", 0.334, 0.5808, 0.646], ["Ga", 0.6161, 0.1897, 0.8905], ["Ba", 0.5987, 0.3089, 0.8318], ["Ba", 0.5498, 0.8269, 0.8679], ["O", 0.0273, 0.7406, 0.6897], ["O", 0.6465, 0.3124, 0.5884], ["O", 0.4993, 0.5129, 0.966], ["O", 0.8423, 0.1885, 0.9667], ["O", 0.6771, 0.1201, 0.9184], ["Ba", 0.2202, 0.6749, 0.8003], ["O", 0.8409, 0.6637, 0.9663], ["Ga", 0.5084, 0.681, 0.9493], ["O", 0.7063, 0.208, 0.7512], ["Ga", 0.1759, 0.5162, 0.7381], ["Ga", 0.8906, 0.2308, 0.7518], ["Ga", 0.8364, 0.6862, 0.6936], ["O", 0.6169, 0.8666, 0.7419], ["O", 0.0883, 0.6294, 0.6376], ["O", 0.3236, 0.865, 0.669], ["O", 0.3448, 0.6672, 0.9658]]}, "structure_after_r2scan": {"lattice_angstrom": [[9.228, 5.328, 0.0], [-9.228, 5.328, 0.0], [0.0, 0.0, 49.382]], "sites_fractional": [["Si", 0.0004, 0.5008, 0.5545], ["Si", 0.1686, 0.8338, 0.5556], ["Si", 0.9986, 0.0006, 0.5558], ["Si", 0.1667, 0.3345, 0.545], ["Si", 0.3322, 0.6667, 0.5552], ["Si", 0.3347, 0.1683, 0.5571], ["Si", 0.4963, 0.4935, 0.5564], ["Si", 0.666, 0.8336, 0.5547], ["Si", 0.5006, 0.9999, 0.5543], ["Si", 0.661, 0.3282, 0.5563], ["Si", 0.8364, 0.6735, 0.5581], ["Si", 0.8333, 0.1664, 0.5543], ["C", 0.1666, 0.6668, 0.5419], ["C", 0.3334, 0.0012, 0.543], ["C", 0.166, 0.1663, 0.5423], ["C", 0.3344, 0.5019, 0.5416], ["C", 0.4985, 0.8312, 0.542], ["C", 0.4983, 0.3315, 0.5423], ["C", 0.666, 0.665, 0.544], ["C", 0.8339, 1.0, 0.5419], ["C", 0.6677, 0.1667, 0.5417], ["C", 0.832, 0.5017, 0.5443], ["C", 0.0016, 0.8355, 0.5433], ["C", 0.9983, 0.3336, 0.5414], ["Si", 0.1668, 0.6675, 0.504], ["Si", 0.3338, 0.0006, 0.5046], ["Si", 0.1668, 0.1654, 0.5033], ["Si", 0.3348, 0.5014, 0.503], ["Si", 0.4994, 0.833, 0.5041], ["Si", 0.5001, 0.3327, 0.5045], ["Si", 0.6672, 0.6658, 0.505], ["Si", 0.8328, 0.9992, 0.504], ["Si", 0.6663, 0.1663, 0.5041], ["Si", 0.8327, 0.5012, 0.5051], ["Si", 0.9995, 0.833, 0.5047], ["Si", 0.9984, 0.3331, 0.5027], ["C", 0.1667, 0.5, 0.4913], ["C", 0.3333, 0.8333, 0.4913], ["C", 0.1667, 1.0, 0.4913], ["C", 0.3333, 0.3333, 0.4913], ["C", 0.5, 0.6667, 0.4913], ["C", 0.5, 0.1667, 0.4913], ["C", 0.6667, 0.5, 0.4913], ["C", 0.8333, 0.8333, 0.4913], ["C", 0.6667, 1.0, 0.4913], ["C", 0.8333, 0.3333, 0.4913], ["C", 0.0, 0.6667, 0.4913], ["C", 0.0, 0.1667, 0.4913], ["Si", 0.1667, 0.5, 0.453], ["Si", 0.3333, 0.8333, 0.453], ["Si", 0.1667, 1.0, 0.453], ["Si", 0.3333, 0.3333, 0.453], ["Si", 0.5, 0.6667, 0.453], ["Si", 0.5, 0.1667, 0.453], ["Si", 0.6667, 0.5, 0.453], ["Si", 0.8333, 0.8333, 0.453], ["Si", 0.6667, 1.0, 0.453], ["Si", 0.8333, 0.3333, 0.453], ["Si", 0.0, 0.6667, 0.453], ["Si", 0.0, 0.1667, 0.453], ["C", 0.1667, 0.6667, 0.4402], ["C", 0.3333, 0.0, 0.4402], ["C", 0.1667, 0.1667, 0.4402], ["C", 0.3333, 0.5, 0.4402], ["C", 0.5, 0.8333, 0.4402], ["C", 0.5, 0.3333, 0.4402], ["C", 0.6667, 0.6667, 0.4402], ["C", 0.8333, 0.0, 0.4402], ["C", 0.6667, 0.1667, 0.4402], ["C", 0.8333, 0.5, 0.4402], ["C", 0.0, 0.8333, 0.4402], ["C", 0.0, 0.3333, 0.4402], ["Si", 0.1667, 0.6667, 0.402], ["Si", 0.3333, 0.0, 0.402], ["Si", 0.1667, 0.1667, 0.402], ["Si", 0.3333, 0.5, 0.402], ["Si", 0.5, 0.8333, 0.402], ["Si", 0.5, 0.3333, 0.402], ["Si", 0.6667, 0.6667, 0.402], ["Si", 0.8333, 0.0, 0.402], ["Si", 0.6667, 0.1667, 0.402], ["Si", 0.8333, 0.5, 0.402], ["Si", 0.0, 0.8333, 0.402], ["Si", 0.0, 0.3333, 0.402], ["C", 1.0, 0.5, 0.3893], ["C", 0.1667, 0.8333, 0.3893], ["C", 0.0, 0.0, 0.3893], ["C", 0.1667, 0.3333, 0.3893], ["C", 0.3333, 0.6667, 0.3893], ["C", 0.3333, 0.1667, 0.3893], ["C", 0.5, 0.5, 0.3893], ["C", 0.6667, 0.8333, 0.3893], ["C", 0.5, 1.0, 0.3893], ["C", 0.6667, 0.3333, 0.3893], ["C", 0.8333, 0.6667, 0.3893], ["C", 0.8333, 0.1667, 0.3893], ["Si", 1.0, 0.5, 0.351], ["Si", 0.1667, 0.8333, 0.351], ["Si", 0.0, 0.0, 0.351], ["Si", 0.1667, 0.3333, 0.351], ["Si", 0.3333, 0.6667, 0.351], ["Si", 0.3333, 0.1667, 0.351], ["Si", 0.5, 0.5, 0.351], ["Si", 0.6667, 0.8333, 0.351], ["Si", 0.5, 1.0, 0.351], ["Si", 0.6667, 0.3333, 0.351], ["Si", 0.8333, 0.6667, 0.351], ["Si", 0.8333, 0.1667, 0.351], ["C", 0.1667, 0.6667, 0.3382], ["C", 0.3333, 0.0, 0.3382], ["C", 0.1667, 0.1667, 0.3382], ["C", 0.3333, 0.5, 0.3382], ["C", 0.5, 0.8333, 0.3382], ["C", 0.5, 0.3333, 0.3382], ["C", 0.6667, 0.6667, 0.3382], ["C", 0.8333, 0.0, 0.3382], ["C", 0.6667, 0.1667, 0.3382], ["C", 0.8333, 0.5, 0.3382], ["C", 0.0, 0.8333, 0.3382], ["C", 0.0, 0.3333, 0.3382], ["H", 0.1667, 0.6667, 0.3166], ["H", 0.3333, 0.0, 0.3166], ["H", 0.1667, 0.1667, 0.3166], ["H", 0.3333, 0.5, 0.3166], ["H", 0.5, 0.8333, 0.3166], ["H", 0.5, 0.3333, 0.3166], ["H", 0.6667, 0.6667, 0.3166], ["H", 0.8333, 0.0, 0.3166], ["H", 0.6667, 0.1667, 0.3166], ["H", 0.8333, 0.5, 0.3166], ["H", 0.0, 0.8333, 0.3166], ["H", 0.0, 0.3333, 0.3166], ["Si", 0.9999, 0.5002, 0.0013], ["Si", 0.1646, 0.832, 0.0002], ["Si", 0.9994, 0.9997, 0.0006], ["Si", 0.169, 0.3333, 0.0013], ["Si", 0.3358, 0.6662, 0.9988], ["Si", 0.3326, 0.1654, 0.9999], ["Si", 0.5, 0.5007, 0.9992], ["Si", 0.6672, 0.8343, 0.9991], ["Si", 0.4986, 0.997, 0.0004], ["Si", 0.6666, 0.3328, 0.9992], ["Si", 0.8329, 0.6663, 0.9993], ["Si", 0.8346, 0.1685, 0.0012], ["C", 0.1679, 0.667, 0.0119], ["C", 0.3316, 0.998, 0.0125], ["C", 0.167, 0.1661, 0.0133], ["C", 0.3344, 0.5003, 0.0129], ["C", 0.5002, 0.832, 0.0127], ["C", 0.5001, 0.3333, 0.0117], ["C", 0.6675, 0.6673, 0.012], ["C", 0.8331, 0.0008, 0.0123], ["C", 0.6667, 0.1664, 0.0129], ["C", 0.8329, 0.4995, 0.0125], ["C", 0.9992, 0.8324, 0.0129], ["C", 0.0011, 0.3345, 0.0132], ["Si", 0.1673, 0.6671, 0.0508], ["Si", 0.3325, 0.9993, 0.0508], ["Si", 0.167, 0.1666, 0.0511], ["Si", 0.334, 0.5003, 0.0509], ["Si", 0.5, 0.8326, 0.0507], ["Si", 0.4999, 0.3334, 0.0504], ["Si", 0.6667, 0.6667, 0.0505], ["Si", 0.8327, 0.9997, 0.0509], ["Si", 0.6666, 0.1666, 0.051], ["Si", 0.8328, 0.4998, 0.0508], ["Si", 0.9997, 0.833, 0.051], ["Si", 0.0, 0.3336, 0.0513], ["C", 0.1667, 0.5, 0.0636], ["C", 0.3333, 0.8333, 0.0636], ["C", 0.1667, 1.0, 0.0636], ["C", 0.3333, 0.3333, 0.0636], ["C", 0.5, 0.6667, 0.0636], ["C", 0.5, 0.1667, 0.0636], ["C", 0.6667, 0.5, 0.0636], ["C", 0.8333, 0.8333, 0.0636], ["C", 0.6667, 1.0, 0.0636], ["C", 0.8333, 0.3333, 0.0636], ["C", 0.0, 0.6667, 0.0636], ["C", 0.0, 0.1667, 0.0636], ["Si", 0.1667, 0.5, 0.102], ["Si", 0.3333, 0.8333, 0.102], ["Si", 0.1667, 1.0, 0.102], ["Si", 0.3333, 0.3333, 0.102], ["Si", 0.5, 0.6667, 0.102], ["Si", 0.5, 0.1667, 0.102], ["Si", 0.6667, 0.5, 0.102], ["Si", 0.8333, 0.8333, 0.102], ["Si", 0.6667, 1.0, 0.102], ["Si", 0.8333, 0.3333, 0.102], ["Si", 0.0, 0.6667, 0.102], ["Si", 0.0, 0.1667, 0.102], ["C", 0.1667, 0.6667, 0.1147], ["C", 0.3333, 0.0, 0.1147], ["C", 0.1667, 0.1667, 0.1147], ["C", 0.3333, 0.5, 0.1147], ["C", 0.5, 0.8333, 0.1147], ["C", 0.5, 0.3333, 0.1147], ["C", 0.6667, 0.6667, 0.1147], ["C", 0.8333, 0.0, 0.1147], ["C", 0.6667, 0.1667, 0.1147], ["C", 0.8333, 0.5, 0.1147], ["C", 0.0, 0.8333, 0.1147], ["C", 0.0, 0.3333, 0.1147], ["Si", 0.1667, 0.6667, 0.153], ["Si", 0.3333, 0.0, 0.153], ["Si", 0.1667, 0.1667, 0.153], ["Si", 0.3333, 0.5, 0.153], ["Si", 0.5, 0.8333, 0.153], ["Si", 0.5, 0.3333, 0.153], ["Si", 0.6667, 0.6667, 0.153], ["Si", 0.8333, 0.0, 0.153], ["Si", 0.6667, 0.1667, 0.153], ["Si", 0.8333, 0.5, 0.153], ["Si", 0.0, 0.8333, 0.153], ["Si", 0.0, 0.3333, 0.153], ["C", 1.0, 0.5, 0.1656], ["C", 0.1667, 0.8333, 0.1656], ["C", 0.0, 0.0, 0.1656], ["C", 0.1667, 0.3333, 0.1656], ["C", 0.3333, 0.6667, 0.1656], ["C", 0.3333, 0.1667, 0.1656], ["C", 0.5, 0.5, 0.1656], ["C", 0.6667, 0.8333, 0.1656], ["C", 0.5, 1.0, 0.1656], ["C", 0.6667, 0.3333, 0.1656], ["C", 0.8333, 0.6667, 0.1656], ["C", 0.8333, 0.1667, 0.1656], ["Si", 1.0, 0.5, 0.2039], ["Si", 0.1667, 0.8333, 0.2039], ["Si", 0.0, 0.0, 0.2039], ["Si", 0.1667, 0.3333, 0.2039], ["Si", 0.3333, 0.6667, 0.2039], ["Si", 0.3333, 0.1667, 0.2039], ["Si", 0.5, 0.5, 0.2039], ["Si", 0.6667, 0.8333, 0.2039], ["Si", 0.5, 1.0, 0.2039], ["Si", 0.6667, 0.3333, 0.2039], ["Si", 0.8333, 0.6667, 0.2039], ["Si", 0.8333, 0.1667, 0.2039], ["C", 0.1667, 0.6667, 0.2167], ["C", 0.3333, 0.0, 0.2167], ["C", 0.1667, 0.1667, 0.2167], ["C", 0.3333, 0.5, 0.2167], ["C", 0.5, 0.8333, 0.2167], ["C", 0.5, 0.3333, 0.2167], ["C", 0.6667, 0.6667, 0.2167], ["C", 0.8333, 0.0, 0.2167], ["C", 0.6667, 0.1667, 0.2167], ["C", 0.8333, 0.5, 0.2167], ["C", 0.0, 0.8333, 0.2167], ["C", 0.0, 0.3333, 0.2167], ["H", 0.1667, 0.6667, 0.2384], ["H", 0.3333, 0.0, 0.2384], ["H", 0.1667, 0.1667, 0.2384], ["H", 0.3333, 0.5, 0.2384], ["H", 0.5, 0.8333, 0.2384], ["H", 0.5, 0.3333, 0.2384], ["H", 0.6667, 0.6667, 0.2384], ["H", 0.8333, 0.0, 0.2384], ["H", 0.6667, 0.1667, 0.2384], ["H", 0.8333, 0.5, 0.2384], ["H", 0.0, 0.8333, 0.2384], ["H", 0.0, 0.3333, 0.2384], ["O", 0.842, 0.8931, 0.6409], ["O", 0.1414, 0.0416, 0.9172], ["Ba", 0.5106, 0.5306, 0.8052], ["Ba", 0.4242, 0.0828, 0.6276], ["O", 0.1324, 0.6289, 0.7495], ["Ba", 0.1395, 0.1999, 0.7902], ["O", 0.1604, 0.3309, 0.9682], ["Ga", 0.5989, 0.3942, 0.6799], ["O", 0.1797, 0.8309, 0.8326], ["O", 0.7492, 0.7018, 0.7751], ["Ga", 0.1654, 0.6585, 0.6033], ["Ga", 0.7185, 0.9393, 0.6602], ["O", 0.7109, 0.4775, 0.7116], ["O", 0.5113, 0.997, 0.5871], ["O", 0.9068, 0.5038, 0.8124], ["O", 0.0042, 0.5013, 0.9667], ["O", 0.6719, 0.8486, 0.5877], ["O", 0.6371, 0.2722, 0.6616], ["O", 0.3962, 0.0786, 0.732], ["Ba", 0.2595, 0.0174, 0.8738], ["O", 0.1101, 0.9434, 0.7848], ["O", 0.7879, 0.2924, 0.8726], ["O", 0.4993, 0.0279, 0.8682], ["O", 0.718, 0.5803, 0.6628], ["O", 0.7529, 0.1607, 0.8212], ["Ba", 0.1865, 0.3063, 0.6092], ["O", 0.046, 0.3216, 0.9168], ["Ba", 0.8241, 0.4816, 0.7589], ["Ba", 0.6119, 0.9338, 0.7922], ["Ga", 0.9147, 0.3376, 0.8126], ["O", 0.9729, 0.6334, 0.9133], ["O", 0.3201, 0.1544, 0.9667], ["O", 0.4667, 0.4789, 0.5883], ["Ba", 0.3278, 0.3305, 0.9274], ["O", 0.4129, 0.3592, 0.6853], ["O", 0.8588, 0.8048, 0.7185], ["O", 0.9954, 0.3235, 0.725], ["Ba", 0.583, 0.6527, 0.6255], ["Ba", 0.5549, 0.9836, 0.7108], ["Ga", 0.653, 0.1582, 0.9526], ["O", 0.1155, 0.2616, 0.66], ["Ga", 0.7796, 0.8422, 0.7493], ["Ga", 0.2597, 0.9879, 0.8088], ["O", 0.5604, 0.7781, 0.6756], ["Ba", 0.917, 0.3289, 0.6779], ["Ba", 0.6966, 0.5488, 0.8969], ["O", 0.6431, 0.0161, 0.6366], ["O", 0.8482, 0.6965, 0.5921], ["Ba", 0.8649, 0.0143, 0.9228], ["Ga", 0.503, 0.1598, 0.762], ["Ba", 0.504, 0.5461, 0.7306], ["Ga", 0.0166, 0.3459, 0.9513], ["Ga", 0.3625, 0.6899, 0.6716], ["Ga", 0.8409, 0.1665, 0.8551], ["Ga", 0.1586, 0.999, 0.9512], ["Ba", 0.1498, 0.8653, 0.7382], ["Ba", 0.9042, 0.7424, 0.8207], ["O", 0.1693, 0.82, 0.5887], ["Ga", 0.9596, 0.8729, 0.6147], ["O", 0.6667, 0.8341, 0.9658], ["Ba", 0.0462, 0.4914, 0.882], ["O", 0.3209, 0.6533, 0.5884], ["O", 0.503, 0.0017, 0.9677], ["O", 0.2713, 0.5392, 0.7005], ["Ga", 0.2797, 0.4078, 0.6745], ["O", 0.0135, 0.4937, 0.5873], ["O", 0.3157, 0.1671, 0.5893], ["O", 0.0073, 0.0134, 0.5888], ["O", 0.304, 0.1578, 0.8269], ["Ga", 0.1285, 0.7691, 0.6589], ["O", 0.4213, 0.0116, 0.7891], ["Ba", 0.0309, 0.0234, 0.6834], ["O", 0.8924, 0.0372, 0.7598], ["O", 0.6678, 0.5629, 0.8464], ["O", 0.0015, 0.9978, 0.9677], ["O", 0.8429, 0.1715, 0.5874], ["O", 0.9816, 0.3285, 0.7793], ["O", 0.5553, 0.3364, 0.7763], ["O", 0.2831, 0.4533, 0.7606], ["O", 0.8104, 0.9993, 0.8692], ["O", 0.1073, 0.907, 0.6394], ["O", 0.5139, 0.2774, 0.8957], ["O", 0.8149, 0.0655, 0.6872], ["Ga", 0.987, 0.6536, 0.9488], ["O", 0.0244, 0.315, 0.8401], ["Ba", 0.8064, 0.4639, 0.6224], ["Ga", 0.6811, 0.0144, 0.6016], ["O", 0.5218, 0.651, 0.9141], ["O", 0.1492, 0.8271, 0.9655], ["O", 0.6698, 0.3247, 0.9661], ["O", 0.4491, 0.7125, 0.8216], ["O", 0.3282, 0.5443, 0.6469], ["Ga", 0.6115, 0.1765, 0.8913], ["Ba", 0.5911, 0.282, 0.8322], ["Ba", 0.5371, 0.8108, 0.8693], ["O", 0.0185, 0.722, 0.6892], ["O", 0.6458, 0.312, 0.5884], ["O", 0.4972, 0.5086, 0.9661], ["O", 0.8413, 0.1858, 0.9669], ["O", 0.6773, 0.1133, 0.9192], ["Ba", 0.2093, 0.649, 0.8008], ["O", 0.841, 0.6621, 0.9663], ["Ga", 0.5077, 0.6766, 0.9499], ["O", 0.6909, 0.1708, 0.7523], ["Ga", 0.1643, 0.4851, 0.7381], ["Ga", 0.8768, 0.1979, 0.7519], ["Ga", 0.8259, 0.6573, 0.6944], ["O", 0.5962, 0.8152, 0.7438], ["O", 0.0898, 0.6133, 0.6373], ["O", 0.3174, 0.8344, 0.6702], ["O", 0.3445, 0.6654, 0.9659]]}, "definitions": "The barrier for holes is the channel's valence edge less the insulator's, and that for electrons is the insulator's conduction edge less the channel's. By our own rule, the glass's valence edge passes over one filled level for every 20 anions, which in oxides usually puts it 0.2 to 0.7 eV under the highest, and with nitrogen can put it further. Its conduction edge passes over up to as many empty levels that are spread over fewer than ten atoms.", "run_times": ["r²SCAN and HSE06 on the channel's crystal (8 atoms): 8 s on 16 vCPUs (Intel Xeon).", "melt, quench and vibrations of the glass with PET-MAD, 6 runs (108 atoms): 1,733 to 1,853 s each on 4 vCPUs (AMD EPYC).", "r²SCAN relaxation of the glass in the DFT code, 6 runs (108 atoms): 305 to 753 s each on 16 vCPUs (AMD EPYC, Intel Xeon).", "levels of the glass in the DFT code, once with HSE06 and twice with dielectric-dependent PBE0, 6 runs (108 atoms): 420 to 962 s each on 16 vCPUs (AMD EPYC, Intel Xeon).", "melt and quench of the insulator on the channel with PET-MAD, 10 runs (279 atoms): 776 to 3,261 s each on 16 vCPUs (AMD EPYC, Intel Xeon).", "r²SCAN relaxation of the stack in the DFT code, 10 runs (375 atoms): 189 to 953 s each on 16 vCPUs (AMD EPYC, Intel Xeon)."]}